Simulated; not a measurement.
{"formula": "CaTi4S8", "space_group": "R-3m", "property": "orbital make-up of the electronic states", "method": {"name": "r²SCAN, with Löwdin's projections of the states", "program": "our DFT code", "known_error": "In our tests on 61 crystals, our DFT code and VASP agreed within 0.05 eV on a centre and 1 point on a share nine times in ten, but another choice of orbitals often changes a share by 10 to 60% of itself, and typically moves a centre by 0.1 eV, or by 0.3 for an early metal's d and 0.7 for a metal's p."}, "notes": ["Our DFT code projects the states on free atoms' orbitals, made orthogonal by Löwdin's method, and our own script averages over energy, so counts and shares are approximate."], "caution": "The crystal's structure or ground state is in some doubt; see the notes after the results.", "values": {"filled_shells": null, "shares_at_the_fermi_level_percent": null}, "structure": {"cell": {"a": 6.878, "c": 20.168}, "sites": [["Ca", "3a", 0, 0, 0], ["Ti", "3b", 0, 0, 0.5], ["Ti", "9d", 0.5, 0, 0.5], ["S", "6c", 0, 0, 0.2361], ["S", "18h", 0.165, 0.835, 0.5711]], "relaxed_in": "r²SCAN", "starting_structure": "a calculated one from the Materials Project"}, "ground_state": {"method": "r²SCAN", "program": "our DFT code", "energy_above_hull_meV_per_atom": 0, "magnetic_order": "ferromagnetic", "kind_of_order_is_decided_in_this_method": false}, "notes_on_the_results": {"notes": ["A run for this analysis departs from the ground state's: a moment differs by 0.16 μB. So one of the two isn't converged, or they are in different states. For that reason its figures, which follow, don't count as the crystal's values. Filled states per atom, of the shells that this analysis covers, with their centre, and in brackets their mean energies around the 10% and the 90% mark: Ti 3d, 2.7 electrons at −3.56 eV (−8.27 to −0.46); S 3p, 4.7 electrons at −3.75 eV (−5.32 to −2.10). Energies are from the Fermi level, and states are counted down to −17 eV. A shell may have gaps between its marks, and a little weight in a distant band can pull either one far out.", "A run for this analysis departs from the ground state's: a moment differs by 0.16 μB. So one of the two isn't converged, or they are in different states. For that reason its figures, which follow, don't count as the crystal's values. States at the Fermi level, per eV and per atom of each element: Ca 3d 0.092, Ti 3d 1.125 and S 3p 0.097. So the states there are 2% Ca 3d, 80% Ti 3d, 14% S 3p and 5% in other orbitals. All the states, of both spins, per eV and atom: 0.432 at the Fermi level. Below it they average 0.377 over 0.3 eV and 0.139 over 1.5 eV, and above it 0.678 and 0.972. Within 1.5 eV of the Fermi level, and averaged over about 0.1 eV, that density is highest (1.50) at +1.30 eV. Unaveraged, it is under 0.002, as in a gap or a very light band, from about −0.88 to −0.63 eV.", "The remaining notes are on the crystal's structure and ground state.", "The magnetic order is undecided, since the lowest states are too close to rank with confidence. DFT often gives a metal weak moments that the real one lacks, so this one's may not be real."]}, "run_times": {"this_property": ["Our DFT code, r²SCAN single point with density of states, 4 runs (13 atoms, 12×12×12 k-mesh for the density of states, spin-polarised): from 55 s (6×6×6 k-mesh) to 2.0 min (10×10×10 k-mesh) on 16 vCPUs (AMD EPYC), summing to 5.9 min.", "Of these, the runs added for the analysis of the shells (methods run: r²SCAN) used 51 vCPU-minutes.", "Of these, the runs added for the analysis of the Fermi level (methods run: r²SCAN) used 43 vCPU-minutes.", "A calculation may also rest on runs that weren't added for it."]}}